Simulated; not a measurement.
{"formula": "Ni2As2O7", "space_group": "C2/m", "property": "lattice thermal conductivity", "of": {"temperature_K": 300}, "method": {"name": "harmonic phonons by finite displacements in r²SCAN+U", "program": "Our DFT code for the forces and phonopy 4.13 for the interpolation, with our own scripts for the force constants and sums", "known_error": "In our tests of r²SCAN, 11 of 136 crystals with a measured structure had an imaginary mode, and in 7 crystals whose lowest mode was at 20i to 73i cm⁻¹, VASP's lay within 9 cm⁻¹ of it."}, "notes": ["Wavevectors q are in the reciprocal axes of the conventional cell. After ≡ comes the shortest equivalent one.", "The remaining notes are on the crystal's structure and ground state.", "A real form can lie above another if it is made at high pressure or temperature. DFT can also misrank two forms, as r²SCAN puts rutile above anatase, and hcp Co above bcc.", "In our tests on oxides of divalent Mn or Ni, the gap in r²SCAN with a U was mostly too narrow, by up to 1.8 eV.", "r²SCAN+U can choose the wrong magnetic order, or give one to a crystal that really has none."], "caution": "Some of these results are doubtful; see the notes after them.", "values": {"conductivity_W_per_m_K": null}, "structure": {"cell": {"a": 6.466, "b": 8.506, "c": 4.752, "beta": 101.93}, "sites": [["Ni", "4g", 0, 0.3123, 0], ["As", "4i", 0.2381, 0, 0.4014], ["O", "2c", 0, 0, 0.5], ["O", "4i", 0.402, 0, 0.7286], ["O", "8j", 0.2385, 0.1668, 0.2131]], "relaxed_in": "r²SCAN+U (U = 2.4 eV on Ni)", "starting_structure": "a calculated one from the Materials Project"}, "ground_state": {"method": "r²SCAN+U", "program": "our DFT code", "energy_above_hull_meV_per_atom": 34, "magnetic_order": "antiferromagnetic"}, "notes_on_the_results": {"notes": ["No conductivity was calculated, since the Boltzmann equation needs every phonon to be real.", "There are imaginary modes at 6 of the 6 wavevectors that were calculated. The lowest calculated mode is 96i cm⁻¹ at q = (1, 0, 1/2) ≡ (0, 1, 1/2). It has 87% of its kinetic energy on O and 13% on As. O moves furthest. So the crystal would distort at 0 K, unless zero-point motion prevents it. Heat can make such a structure stable, which harmonic phonons can't show.", "The remaining notes are on the crystal's structure and ground state.", "Another structure of this formula, a measured one (COD 2104873) in space group P1, lies 9 meV per atom below the crystal."]}, "run_times": {"this_property": ["Our DFT code, r²SCAN+U single point, 90 runs (spin-polarised): from 11 s (22 atoms, 48 k-points) to 38 s (44 atoms, 24 k-points) on 16 vCPUs, summing to 37 min.", "Our DFT code, PBEsol+U single point (22 atoms, 45 k-points, spin-polarised): 15 s on 4 vCPUs (AMD EPYC).", "Our DFT code, PBEsol+U single point (22 atoms, 144 k-points, spin-polarised): 16 s on 16 vCPUs (AMD EPYC).", "Our DFT code, PBEsol+U relaxation (22 atoms, 45 k-points, spin-polarised, 7 steps): 14 s on 16 vCPUs (Intel Xeon).", "Our DFT code, PBEsol+U single point with band energies, 2 runs (22 atoms, 144 k-points, spin-polarised): 20 s (bands at 27 k-points) and 24 s (bands at 89 k-points) on 16 vCPUs.", "Our DFT code, PBEsol+U DFPT permittivity and Born charges with their ground state (22 atoms, 75 k-points, 144-point k-mesh for the field's response in a reduced basis, spin-polarised): 4.8 min on 16 vCPUs (AMD EPYC).", "phonopy, phonon spectrum and thermal properties from given force constants (11 atoms): 4 s on 4 vCPUs (AMD EPYC).", "phonopy, phonon density of states from given force constants (11 atoms): 2 s on 4 vCPUs (AMD EPYC).", "Together these used 11 vCPU-hours."]}}